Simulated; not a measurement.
{"material": "amorphous Ba₀.₇Nb₀.₃O₁.₄₅ on 4H-SiC", "family": "amorphous insulators on GaN and silicon carbide", "design": {"channel": "4H-SiC", "host": "Ba", "guest": "Nb", "share": 0.3, "nitrogen": 0}, "what": "one periodic stack of amorphous Ba₀.₇Nb₀.₃O₁.₄₅ and 4H-SiC(0001), with two interfaces", "formula": "Ba24Nb10C120H24O61Si120", "method": "Quenched from the melt with the learned potential PET-MAD, and partly relaxed in r²SCAN with the channel's inner planes held. The barriers use this stack's line-up, HSE06 edges for the channel, and dielectric-dependent PBE0 edges for the vibrating glass. The channel is two mirrored halves, whose backs are capped with hydrogen and face each other across a gap.", "check_against_measurements": {"summary": "Barriers for holes were compared with 18 photoemission values from three groups, mostly of simple oxides on GaN. A change of insulator within one group's values was 0.63 eV off, against 1.03 eV for predicting no change, but among the metal oxides alone it was hardly better than predicting no change. Barriers for electrons failed the same check (1.6 eV off, no better than no change), and oxynitrides, the interface's own dipole and the other properties are unchecked.", "properties": {"barrier for holes": {"bar": "missed, with an error in a change of 0.63 eV, where 0.5 was allowed and predicting no change gives 1.03", "least_change_taken_as_resolved": "0.65 eV"}}, "failed": {"barrier for electrons": "an error in a change of 1.63 eV, against a bar of 0.50 and 1.60 for predicting no change"}}, "known_limit": "Against 12 measured cases on GaN and SiC, ten of this method's conduction edges were within about 0.8 eV, as often high as low. MgO's was about 3 eV too low, and that of an oxide of Al and Ti 1.5 eV too high. So a change in the barrier for electrons between insulators was no better than predicting none.", "caveats": ["By our own rule, a cell is partly crystallised if its cations' strongest Bragg peak is over half a perfect crystal's. Glassy ones have 0.15 to 0.4 of it, and some lie between.", "The hybrid's gaps of these glasses can miss those of real films by about 2 eV either way. Silica's is 9.9 eV against a measured 8.9 (Afanas'ev and Stesmans, 2000), and MgO's barriers on GaN are 2.3 eV for holes and 0.1 for electrons, against a measured 1.2 and 2.8 (Supardan and colleagues, 2019)."], "quench_ps": 13.8, "partly_crystallised": false, "strongest_bragg_peak_of_the_cations": 0.321, "barriers_ev": {"electrons": -0.188, "holes": 2.127}, "r2scan_gap_at_one_k_point_ev": 1.74, "largest_force_left_ev_angstrom": 0.163, "structure_from_learned_potential": {"lattice_angstrom": [[9.228, 5.328, 0.0], [-9.228, 5.328, 0.0], [0.0, 0.0, 48.257]], "sites_fractional": [["Si", 0.9972, 0.4988, 0.5709], ["Si", 0.1673, 0.8367, 0.5705], ["Si", 0.0002, 0.0113, 0.5679], ["Si", 0.1714, 0.3376, 0.5683], ["Si", 0.3347, 0.6684, 0.5692], ["Si", 0.333, 0.1758, 0.5684], ["Si", 0.5028, 0.5058, 0.5691], ["Si", 0.6697, 0.8347, 0.5681], ["Si", 0.5013, 0.0027, 0.5588], ["Si", 0.6638, 0.334, 0.5682], ["Si", 0.8369, 0.6713, 0.5691], ["Si", 0.822, 0.1588, 0.5694], ["C", 0.1663, 0.6682, 0.5568], ["C", 0.3334, 0.0047, 0.556], ["C", 0.1691, 0.172, 0.5541], ["C", 0.3362, 0.5048, 0.5549], ["C", 0.5011, 0.8345, 0.5548], ["C", 0.4999, 0.3382, 0.5551], ["C", 0.6685, 0.6688, 0.5552], ["C", 0.8298, 0.0001, 0.5543], ["C", 0.6661, 0.1703, 0.5533], ["C", 0.8334, 0.501, 0.5558], ["C", 0.0035, 0.8401, 0.556], ["C", 0.9969, 0.3306, 0.5572], ["Si", 0.1655, 0.666, 0.5169], ["Si", 0.332, 0.0008, 0.5153], ["Si", 0.1672, 0.168, 0.5156], ["Si", 0.3336, 0.5005, 0.516], ["Si", 0.5003, 0.8323, 0.515], ["Si", 0.4999, 0.335, 0.516], ["Si", 0.6673, 0.6667, 0.5161], ["Si", 0.833, 0.9999, 0.5158], ["Si", 0.6679, 0.1684, 0.5145], ["Si", 0.8337, 0.5005, 0.5165], ["Si", 0.0003, 0.834, 0.5166], ["Si", 0.9995, 0.3328, 0.517], ["C", 0.1667, 0.5, 0.5028], ["C", 0.3333, 0.8333, 0.5028], ["C", 0.1667, 1.0, 0.5028], ["C", 0.3333, 0.3333, 0.5028], ["C", 0.5, 0.6667, 0.5028], ["C", 0.5, 0.1667, 0.5028], ["C", 0.6667, 0.5, 0.5028], ["C", 0.8333, 0.8333, 0.5028], ["C", 0.6667, 1.0, 0.5028], ["C", 0.8333, 0.3333, 0.5028], ["C", 0.0, 0.6667, 0.5028], ["C", 0.0, 0.1667, 0.5028], ["Si", 0.1667, 0.5, 0.4635], ["Si", 0.3333, 0.8333, 0.4635], ["Si", 0.1667, 1.0, 0.4635], ["Si", 0.3333, 0.3333, 0.4635], ["Si", 0.5, 0.6667, 0.4635], ["Si", 0.5, 0.1667, 0.4635], ["Si", 0.6667, 0.5, 0.4635], ["Si", 0.8333, 0.8333, 0.4635], ["Si", 0.6667, 1.0, 0.4635], ["Si", 0.8333, 0.3333, 0.4635], ["Si", 0.0, 0.6667, 0.4635], ["Si", 0.0, 0.1667, 0.4635], ["C", 0.1667, 0.6667, 0.4505], ["C", 0.3333, 0.0, 0.4505], ["C", 0.1667, 0.1667, 0.4505], ["C", 0.3333, 0.5, 0.4505], ["C", 0.5, 0.8333, 0.4505], ["C", 0.5, 0.3333, 0.4505], ["C", 0.6667, 0.6667, 0.4505], ["C", 0.8333, 0.0, 0.4505], ["C", 0.6667, 0.1667, 0.4505], ["C", 0.8333, 0.5, 0.4505], ["C", 0.0, 0.8333, 0.4505], ["C", 0.0, 0.3333, 0.4505], ["Si", 0.1667, 0.6667, 0.4113], ["Si", 0.3333, 0.0, 0.4113], ["Si", 0.1667, 0.1667, 0.4113], ["Si", 0.3333, 0.5, 0.4113], ["Si", 0.5, 0.8333, 0.4113], ["Si", 0.5, 0.3333, 0.4113], ["Si", 0.6667, 0.6667, 0.4113], ["Si", 0.8333, 0.0, 0.4113], ["Si", 0.6667, 0.1667, 0.4113], ["Si", 0.8333, 0.5, 0.4113], ["Si", 0.0, 0.8333, 0.4113], ["Si", 0.0, 0.3333, 0.4113], ["C", 1.0, 0.5, 0.3984], ["C", 0.1667, 0.8333, 0.3984], ["C", 0.0, 0.0, 0.3984], ["C", 0.1667, 0.3333, 0.3984], ["C", 0.3333, 0.6667, 0.3984], ["C", 0.3333, 0.1667, 0.3984], ["C", 0.5, 0.5, 0.3984], ["C", 0.6667, 0.8333, 0.3984], ["C", 0.5, 1.0, 0.3984], ["C", 0.6667, 0.3333, 0.3984], ["C", 0.8333, 0.6667, 0.3984], ["C", 0.8333, 0.1667, 0.3984], ["Si", 1.0, 0.5, 0.3592], ["Si", 0.1667, 0.8333, 0.3592], ["Si", 0.0, 0.0, 0.3592], ["Si", 0.1667, 0.3333, 0.3592], ["Si", 0.3333, 0.6667, 0.3592], ["Si", 0.3333, 0.1667, 0.3592], ["Si", 0.5, 0.5, 0.3592], ["Si", 0.6667, 0.8333, 0.3592], ["Si", 0.5, 1.0, 0.3592], ["Si", 0.6667, 0.3333, 0.3592], ["Si", 0.8333, 0.6667, 0.3592], ["Si", 0.8333, 0.1667, 0.3592], ["C", 0.1667, 0.6667, 0.3461], ["C", 0.3333, 0.0, 0.3461], ["C", 0.1667, 0.1667, 0.3461], ["C", 0.3333, 0.5, 0.3461], ["C", 0.5, 0.8333, 0.3461], ["C", 0.5, 0.3333, 0.3461], ["C", 0.6667, 0.6667, 0.3461], ["C", 0.8333, 0.0, 0.3461], ["C", 0.6667, 0.1667, 0.3461], ["C", 0.8333, 0.5, 0.3461], ["C", 0.0, 0.8333, 0.3461], ["C", 0.0, 0.3333, 0.3461], ["H", 0.1667, 0.6667, 0.3239], ["H", 0.3333, 0.0, 0.3239], ["H", 0.1667, 0.1667, 0.3239], ["H", 0.3333, 0.5, 0.3239], ["H", 0.5, 0.8333, 0.3239], ["H", 0.5, 0.3333, 0.3239], ["H", 0.6667, 0.6667, 0.3239], ["H", 0.8333, 0.0, 0.3239], ["H", 0.6667, 0.1667, 0.3239], ["H", 0.8333, 0.5, 0.3239], ["H", 0.0, 0.8333, 0.3239], ["H", 0.0, 0.3333, 0.3239], ["Si", 0.0003, 0.498, 0.9991], ["Si", 0.1634, 0.8304, 0.9997], ["Si", 0.0002, 0.9984, 0.9982], ["Si", 0.165, 0.3341, 0.9986], ["Si", 0.328, 0.667, 0.9985], ["Si", 0.3358, 0.1704, 0.9987], ["Si", 0.5026, 0.5047, 0.9995], ["Si", 0.6632, 0.834, 0.9981], ["Si", 0.4965, 0.0035, 0.9988], ["Si", 0.6672, 0.3321, 0.0113], ["Si", 0.8302, 0.6644, 0.9996], ["Si", 0.8377, 0.1668, 0.9998], ["C", 0.1629, 0.6647, 0.0131], ["C", 0.3302, 0.0007, 0.0124], ["C", 0.1673, 0.168, 0.0118], ["C", 0.3328, 0.5008, 0.012], ["C", 0.4968, 0.835, 0.0117], ["C", 0.5009, 0.3355, 0.0138], ["C", 0.6667, 0.6695, 0.0129], ["C", 0.8327, 0.9989, 0.0122], ["C", 0.6681, 0.1646, 0.0135], ["C", 0.8353, 0.5, 0.0137], ["C", 0.9979, 0.8313, 0.0126], ["C", 0.0001, 0.3338, 0.0131], ["Si", 0.1664, 0.6663, 0.0519], ["Si", 0.3318, 0.9993, 0.0516], ["Si", 0.1663, 0.1665, 0.0513], ["Si", 0.3332, 0.5006, 0.0514], ["Si", 0.4989, 0.833, 0.0512], ["Si", 0.4986, 0.3338, 0.0533], ["Si", 0.6667, 0.6683, 0.0518], ["Si", 0.8336, 0.9995, 0.0514], ["Si", 0.667, 0.1646, 0.0532], ["Si", 0.8354, 0.5017, 0.0533], ["Si", 0.9996, 0.8336, 0.0517], ["Si", 0.0009, 0.3335, 0.052], ["C", 0.1667, 0.5, 0.0651], ["C", 0.3333, 0.8333, 0.0651], ["C", 0.1667, 1.0, 0.0651], ["C", 0.3333, 0.3333, 0.0651], ["C", 0.5, 0.6667, 0.0651], ["C", 0.5, 0.1667, 0.0651], ["C", 0.6667, 0.5, 0.0651], ["C", 0.8333, 0.8333, 0.0651], ["C", 0.6667, 1.0, 0.0651], ["C", 0.8333, 0.3333, 0.0651], ["C", 0.0, 0.6667, 0.0651], ["C", 0.0, 0.1667, 0.0651], ["Si", 0.1667, 0.5, 0.1044], ["Si", 0.3333, 0.8333, 0.1044], ["Si", 0.1667, 1.0, 0.1044], ["Si", 0.3333, 0.3333, 0.1044], ["Si", 0.5, 0.6667, 0.1044], ["Si", 0.5, 0.1667, 0.1044], ["Si", 0.6667, 0.5, 0.1044], ["Si", 0.8333, 0.8333, 0.1044], ["Si", 0.6667, 1.0, 0.1044], ["Si", 0.8333, 0.3333, 0.1044], ["Si", 0.0, 0.6667, 0.1044], ["Si", 0.0, 0.1667, 0.1044], ["C", 0.1667, 0.6667, 0.1174], ["C", 0.3333, 0.0, 0.1174], ["C", 0.1667, 0.1667, 0.1174], ["C", 0.3333, 0.5, 0.1174], ["C", 0.5, 0.8333, 0.1174], ["C", 0.5, 0.3333, 0.1174], ["C", 0.6667, 0.6667, 0.1174], ["C", 0.8333, 0.0, 0.1174], ["C", 0.6667, 0.1667, 0.1174], ["C", 0.8333, 0.5, 0.1174], ["C", 0.0, 0.8333, 0.1174], ["C", 0.0, 0.3333, 0.1174], ["Si", 0.1667, 0.6667, 0.1565], ["Si", 0.3333, 0.0, 0.1565], ["Si", 0.1667, 0.1667, 0.1565], ["Si", 0.3333, 0.5, 0.1565], ["Si", 0.5, 0.8333, 0.1565], ["Si", 0.5, 0.3333, 0.1565], ["Si", 0.6667, 0.6667, 0.1565], ["Si", 0.8333, 0.0, 0.1565], ["Si", 0.6667, 0.1667, 0.1565], ["Si", 0.8333, 0.5, 0.1565], ["Si", 0.0, 0.8333, 0.1565], ["Si", 0.0, 0.3333, 0.1565], ["C", 1.0, 0.5, 0.1695], ["C", 0.1667, 0.8333, 0.1695], ["C", 0.0, 0.0, 0.1695], ["C", 0.1667, 0.3333, 0.1695], ["C", 0.3333, 0.6667, 0.1695], ["C", 0.3333, 0.1667, 0.1695], ["C", 0.5, 0.5, 0.1695], ["C", 0.6667, 0.8333, 0.1695], ["C", 0.5, 1.0, 0.1695], ["C", 0.6667, 0.3333, 0.1695], ["C", 0.8333, 0.6667, 0.1695], ["C", 0.8333, 0.1667, 0.1695], ["Si", 1.0, 0.5, 0.2087], ["Si", 0.1667, 0.8333, 0.2087], ["Si", 0.0, 0.0, 0.2087], ["Si", 0.1667, 0.3333, 0.2087], ["Si", 0.3333, 0.6667, 0.2087], ["Si", 0.3333, 0.1667, 0.2087], ["Si", 0.5, 0.5, 0.2087], ["Si", 0.6667, 0.8333, 0.2087], ["Si", 0.5, 1.0, 0.2087], ["Si", 0.6667, 0.3333, 0.2087], ["Si", 0.8333, 0.6667, 0.2087], ["Si", 0.8333, 0.1667, 0.2087], ["C", 0.1667, 0.6667, 0.2218], ["C", 0.3333, 0.0, 0.2218], ["C", 0.1667, 0.1667, 0.2218], ["C", 0.3333, 0.5, 0.2218], ["C", 0.5, 0.8333, 0.2218], ["C", 0.5, 0.3333, 0.2218], ["C", 0.6667, 0.6667, 0.2218], ["C", 0.8333, 0.0, 0.2218], ["C", 0.6667, 0.1667, 0.2218], ["C", 0.8333, 0.5, 0.2218], ["C", 0.0, 0.8333, 0.2218], ["C", 0.0, 0.3333, 0.2218], ["H", 0.1667, 0.6667, 0.2439], ["H", 0.3333, 0.0, 0.2439], ["H", 0.1667, 0.1667, 0.2439], ["H", 0.3333, 0.5, 0.2439], ["H", 0.5, 0.8333, 0.2439], ["H", 0.5, 0.3333, 0.2439], ["H", 0.6667, 0.6667, 0.2439], ["H", 0.8333, 0.0, 0.2439], ["H", 0.6667, 0.1667, 0.2439], ["H", 0.8333, 0.5, 0.2439], ["H", 0.0, 0.8333, 0.2439], ["H", 0.0, 0.3333, 0.2439], ["Ba", 0.5947, 0.9744, 0.928], ["O", 0.6003, 0.5176, 0.9058], ["O", 0.045, 0.4517, 0.7334], ["O", 0.5712, 0.141, 0.867], ["Nb", 0.5307, 0.6952, 0.6311], ["O", 0.5096, 0.0382, 0.9663], ["Ba", 0.8217, 0.7985, 0.9322], ["O", 0.2493, 0.0594, 0.8728], ["O", 0.8449, 0.1742, 0.966], ["Ba", 0.7191, 0.9861, 0.6823], ["O", 0.3106, 0.791, 0.9174], ["O", 0.4831, 0.8183, 0.6512], ["O", 0.5038, 0.5123, 0.6036], ["O", 0.1787, 0.2191, 0.6534], ["O", 0.103, 0.4901, 0.918], ["O", 0.4466, 0.4738, 0.7227], ["Nb", 0.3061, 0.7905, 0.8076], ["Ba", 0.0043, 0.631, 0.7598], ["O", 0.7487, 0.7085, 0.7777], ["Ba", 0.9881, 0.8936, 0.6349], ["O", 0.2718, 0.8595, 0.8431], ["O", 0.4668, 0.025, 0.8122], ["O", 0.5745, 0.8237, 0.7204], ["O", 0.0252, 0.7599, 0.7169], ["Ba", 0.0273, 0.7945, 0.86], ["O", 0.4765, 0.3111, 0.6498], ["O", 0.7201, 0.2414, 0.6784], ["O", 0.1303, 0.6125, 0.8089], ["Ba", 0.7211, 0.6867, 0.7205], ["Nb", 0.9842, 0.3003, 0.9364], ["Nb", 0.3301, 0.3299, 0.631], ["O", 0.2754, 0.8459, 0.7727], ["O", 0.5106, 0.499, 0.9664], ["O", 0.0078, 0.9313, 0.8149], ["O", 0.3675, 0.5171, 0.6485], ["O", 0.2046, 0.3053, 0.7849], ["Ba", 0.1095, 0.2397, 0.7302], ["Ba", 0.4792, 0.076, 0.6276], ["O", 0.7754, 0.1334, 0.6015], ["Ba", 0.682, 0.9879, 0.8415], ["O", 0.3589, 0.6809, 0.6024], ["Ba", 0.751, 0.4863, 0.6378], ["Ba", 0.9925, 0.3207, 0.7948], ["O", 0.3319, 0.1856, 0.6023], ["O", 0.9939, 0.4933, 0.965], ["O", 0.0066, 0.4594, 0.6765], ["Nb", 0.4014, 0.0837, 0.8471], ["O", 0.79, 0.0141, 0.7916], ["Ba", 0.4578, 0.5112, 0.7963], ["Ba", 0.8457, 0.3757, 0.8718], ["O", 0.0032, 0.9901, 0.9649], ["Ba", 0.9752, 0.2721, 0.6331], ["O", 0.8426, 0.6773, 0.6024], ["Ba", 0.6511, 0.3769, 0.9459], ["Ba", 0.2054, 0.0394, 0.9306], ["Ba", 0.4977, 0.289, 0.7012], ["Nb", 0.6209, 0.5916, 0.8702], ["Ba", 0.1874, 0.677, 0.6393], ["O", 0.3072, 0.6629, 0.9651], ["O", 0.3618, 0.1953, 0.9659], ["O", 0.9963, 0.9748, 0.7559], ["O", 0.1964, 0.3476, 0.6019], ["O", 0.6577, 0.8346, 0.9645], ["O", 0.7582, 0.5611, 0.8526], ["O", 0.998, 0.0454, 0.6001], ["O", 0.2633, 0.0899, 0.7244], ["O", 0.1483, 0.3358, 0.9648], ["Ba", 0.1754, 0.2514, 0.8573], ["O", 0.7739, 0.4493, 0.7217], ["O", 0.3872, 0.2271, 0.828], ["Nb", 0.8733, 0.3615, 0.7058], ["O", 0.9278, 0.2347, 0.8436], ["O", 0.6474, 0.3105, 0.6011], ["O", 0.0457, 0.2043, 0.9134], ["O", 0.8087, 0.2658, 0.9187], ["Nb", 0.1436, 0.6782, 0.9359], ["O", 0.1598, 0.818, 0.9656], ["O", 0.9757, 0.9771, 0.6921], ["O", 0.4404, 0.5125, 0.8532], ["O", 0.4593, 0.7562, 0.8043], ["O", 0.6764, 0.7125, 0.6552], ["O", 0.8204, 0.6355, 0.9669], ["O", 0.186, 0.8547, 0.6039], ["O", 0.0192, 0.7142, 0.9138], ["Ba", 0.2614, 0.093, 0.781], ["O", 0.212, 0.9237, 0.6698], ["Nb", 0.1237, 0.9402, 0.7015], ["Nb", 0.8793, 0.9021, 0.7861], ["Ba", 0.5831, 0.9777, 0.7578], ["O", 0.6568, 0.8211, 0.6019], ["O", 0.8336, 0.1793, 0.7232], ["Ba", 0.3429, 0.6083, 0.7017], ["Ba", 0.3636, 0.5206, 0.9306], ["O", 0.7062, 0.7921, 0.8753], ["O", 0.9956, 0.4954, 0.6047]]}, "structure_after_r2scan": {"lattice_angstrom": [[9.228, 5.328, 0.0], [-9.228, 5.328, 0.0], [0.0, 0.0, 48.257]], "sites_fractional": [["Si", 0.9967, 0.4961, 0.5709], ["Si", 0.1688, 0.8332, 0.5702], ["Si", 0.9988, 0.0087, 0.568], ["Si", 0.1715, 0.3346, 0.5684], ["Si", 0.3347, 0.6651, 0.5687], ["Si", 0.3324, 0.1716, 0.5681], ["Si", 0.5022, 0.5021, 0.5686], ["Si", 0.6693, 0.8319, 0.5677], ["Si", 0.5016, 0.0005, 0.5585], ["Si", 0.6633, 0.332, 0.5678], ["Si", 0.8371, 0.6698, 0.5691], ["Si", 0.819, 0.1549, 0.5689], ["C", 0.166, 0.6648, 0.5567], ["C", 0.3334, 0.0019, 0.5557], ["C", 0.1682, 0.1689, 0.5542], ["C", 0.3356, 0.5017, 0.5549], ["C", 0.5009, 0.8322, 0.5547], ["C", 0.499, 0.3351, 0.5549], ["C", 0.6683, 0.6662, 0.5551], ["C", 0.8293, 0.9977, 0.5541], ["C", 0.6655, 0.1687, 0.5529], ["C", 0.8334, 0.4996, 0.5559], ["C", 0.004, 0.8385, 0.5563], ["C", 0.9966, 0.3281, 0.5575], ["Si", 0.1653, 0.6651, 0.5168], ["Si", 0.3323, 0.0005, 0.5151], ["Si", 0.1671, 0.1676, 0.5157], ["Si", 0.3333, 0.4998, 0.516], ["Si", 0.5003, 0.8321, 0.5148], ["Si", 0.4996, 0.3345, 0.5159], ["Si", 0.6674, 0.6663, 0.5161], ["Si", 0.8329, 0.9993, 0.5157], ["Si", 0.6676, 0.1681, 0.5143], ["Si", 0.8336, 0.5003, 0.5166], ["Si", 0.0005, 0.8338, 0.5167], ["Si", 0.9994, 0.332, 0.5171], ["C", 0.1667, 0.5, 0.5028], ["C", 0.3333, 0.8333, 0.5028], ["C", 0.1667, 1.0, 0.5028], ["C", 0.3333, 0.3333, 0.5028], ["C", 0.5, 0.6667, 0.5028], ["C", 0.5, 0.1667, 0.5028], ["C", 0.6667, 0.5, 0.5028], ["C", 0.8333, 0.8333, 0.5028], ["C", 0.6667, 1.0, 0.5028], ["C", 0.8333, 0.3333, 0.5028], ["C", 0.0, 0.6667, 0.5028], ["C", 0.0, 0.1667, 0.5028], ["Si", 0.1667, 0.5, 0.4635], ["Si", 0.3333, 0.8333, 0.4635], ["Si", 0.1667, 1.0, 0.4635], ["Si", 0.3333, 0.3333, 0.4635], ["Si", 0.5, 0.6667, 0.4635], ["Si", 0.5, 0.1667, 0.4635], ["Si", 0.6667, 0.5, 0.4635], ["Si", 0.8333, 0.8333, 0.4635], ["Si", 0.6667, 1.0, 0.4635], ["Si", 0.8333, 0.3333, 0.4635], ["Si", 0.0, 0.6667, 0.4635], ["Si", 0.0, 0.1667, 0.4635], ["C", 0.1667, 0.6667, 0.4505], ["C", 0.3333, 0.0, 0.4505], ["C", 0.1667, 0.1667, 0.4505], ["C", 0.3333, 0.5, 0.4505], ["C", 0.5, 0.8333, 0.4505], ["C", 0.5, 0.3333, 0.4505], ["C", 0.6667, 0.6667, 0.4505], ["C", 0.8333, 0.0, 0.4505], ["C", 0.6667, 0.1667, 0.4505], ["C", 0.8333, 0.5, 0.4505], ["C", 0.0, 0.8333, 0.4505], ["C", 0.0, 0.3333, 0.4505], ["Si", 0.1667, 0.6667, 0.4113], ["Si", 0.3333, 0.0, 0.4113], ["Si", 0.1667, 0.1667, 0.4113], ["Si", 0.3333, 0.5, 0.4113], ["Si", 0.5, 0.8333, 0.4113], ["Si", 0.5, 0.3333, 0.4113], ["Si", 0.6667, 0.6667, 0.4113], ["Si", 0.8333, 0.0, 0.4113], ["Si", 0.6667, 0.1667, 0.4113], ["Si", 0.8333, 0.5, 0.4113], ["Si", 0.0, 0.8333, 0.4113], ["Si", 0.0, 0.3333, 0.4113], ["C", 1.0, 0.5, 0.3984], ["C", 0.1667, 0.8333, 0.3984], ["C", 0.0, 0.0, 0.3984], ["C", 0.1667, 0.3333, 0.3984], ["C", 0.3333, 0.6667, 0.3984], ["C", 0.3333, 0.1667, 0.3984], ["C", 0.5, 0.5, 0.3984], ["C", 0.6667, 0.8333, 0.3984], ["C", 0.5, 1.0, 0.3984], ["C", 0.6667, 0.3333, 0.3984], ["C", 0.8333, 0.6667, 0.3984], ["C", 0.8333, 0.1667, 0.3984], ["Si", 1.0, 0.5, 0.3592], ["Si", 0.1667, 0.8333, 0.3592], ["Si", 0.0, 0.0, 0.3592], ["Si", 0.1667, 0.3333, 0.3592], ["Si", 0.3333, 0.6667, 0.3592], ["Si", 0.3333, 0.1667, 0.3592], ["Si", 0.5, 0.5, 0.3592], ["Si", 0.6667, 0.8333, 0.3592], ["Si", 0.5, 1.0, 0.3592], ["Si", 0.6667, 0.3333, 0.3592], ["Si", 0.8333, 0.6667, 0.3592], ["Si", 0.8333, 0.1667, 0.3592], ["C", 0.1667, 0.6667, 0.3461], ["C", 0.3333, 0.0, 0.3461], ["C", 0.1667, 0.1667, 0.3461], ["C", 0.3333, 0.5, 0.3461], ["C", 0.5, 0.8333, 0.3461], ["C", 0.5, 0.3333, 0.3461], ["C", 0.6667, 0.6667, 0.3461], ["C", 0.8333, 0.0, 0.3461], ["C", 0.6667, 0.1667, 0.3461], ["C", 0.8333, 0.5, 0.3461], ["C", 0.0, 0.8333, 0.3461], ["C", 0.0, 0.3333, 0.3461], ["H", 0.1667, 0.6667, 0.3239], ["H", 0.3333, 0.0, 0.3239], ["H", 0.1667, 0.1667, 0.3239], ["H", 0.3333, 0.5, 0.3239], ["H", 0.5, 0.8333, 0.3239], ["H", 0.5, 0.3333, 0.3239], ["H", 0.6667, 0.6667, 0.3239], ["H", 0.8333, 0.0, 0.3239], ["H", 0.6667, 0.1667, 0.3239], ["H", 0.8333, 0.5, 0.3239], ["H", 0.0, 0.8333, 0.3239], ["H", 0.0, 0.3333, 0.3239], ["Si", 0.0002, 0.4975, 0.9995], ["Si", 0.1645, 0.8307, 0.9998], ["Si", 0.9976, 0.9956, 0.998], ["Si", 0.1638, 0.3324, 0.9988], ["Si", 0.3279, 0.6661, 0.9985], ["Si", 0.3339, 0.1685, 0.9987], ["Si", 0.5026, 0.5043, 0.9992], ["Si", 0.6631, 0.8332, 0.9981], ["Si", 0.4967, 0.0039, 0.9989], ["Si", 0.6668, 0.3314, 0.0109], ["Si", 0.8297, 0.6621, 0.9998], ["Si", 0.8364, 0.1661, 0.0005], ["C", 0.1635, 0.6648, 0.0131], ["C", 0.3304, 0.0005, 0.0125], ["C", 0.1654, 0.1659, 0.0116], ["C", 0.3326, 0.4999, 0.0117], ["C", 0.4967, 0.8344, 0.0115], ["C", 0.5, 0.3345, 0.0134], ["C", 0.6666, 0.6687, 0.0128], ["C", 0.8321, 0.998, 0.0122], ["C", 0.6675, 0.1642, 0.0138], ["C", 0.8348, 0.4988, 0.0139], ["C", 0.9977, 0.8302, 0.0124], ["C", 0.9999, 0.3332, 0.0133], ["Si", 0.1664, 0.6661, 0.0519], ["Si", 0.3318, 0.9992, 0.0516], ["Si", 0.1658, 0.1659, 0.0512], ["Si", 0.3332, 0.5004, 0.0513], ["Si", 0.4988, 0.833, 0.0511], ["Si", 0.4986, 0.3336, 0.0531], ["Si", 0.6667, 0.6682, 0.0517], ["Si", 0.8335, 0.9992, 0.0515], ["Si", 0.6669, 0.1648, 0.0533], ["Si", 0.835, 0.501, 0.0534], ["Si", 0.9994, 0.8332, 0.0516], ["Si", 0.0009, 0.3334, 0.0521], ["C", 0.1667, 0.5, 0.0651], ["C", 0.3333, 0.8333, 0.0651], ["C", 0.1667, 1.0, 0.0651], ["C", 0.3333, 0.3333, 0.0651], ["C", 0.5, 0.6667, 0.0651], ["C", 0.5, 0.1667, 0.0651], ["C", 0.6667, 0.5, 0.0651], ["C", 0.8333, 0.8333, 0.0651], ["C", 0.6667, 1.0, 0.0651], ["C", 0.8333, 0.3333, 0.0651], ["C", 0.0, 0.6667, 0.0651], ["C", 0.0, 0.1667, 0.0651], ["Si", 0.1667, 0.5, 0.1044], ["Si", 0.3333, 0.8333, 0.1044], ["Si", 0.1667, 1.0, 0.1044], ["Si", 0.3333, 0.3333, 0.1044], ["Si", 0.5, 0.6667, 0.1044], ["Si", 0.5, 0.1667, 0.1044], ["Si", 0.6667, 0.5, 0.1044], ["Si", 0.8333, 0.8333, 0.1044], ["Si", 0.6667, 1.0, 0.1044], ["Si", 0.8333, 0.3333, 0.1044], ["Si", 0.0, 0.6667, 0.1044], ["Si", 0.0, 0.1667, 0.1044], ["C", 0.1667, 0.6667, 0.1174], ["C", 0.3333, 0.0, 0.1174], ["C", 0.1667, 0.1667, 0.1174], ["C", 0.3333, 0.5, 0.1174], ["C", 0.5, 0.8333, 0.1174], ["C", 0.5, 0.3333, 0.1174], ["C", 0.6667, 0.6667, 0.1174], ["C", 0.8333, 0.0, 0.1174], ["C", 0.6667, 0.1667, 0.1174], ["C", 0.8333, 0.5, 0.1174], ["C", 0.0, 0.8333, 0.1174], ["C", 0.0, 0.3333, 0.1174], ["Si", 0.1667, 0.6667, 0.1565], ["Si", 0.3333, 0.0, 0.1565], ["Si", 0.1667, 0.1667, 0.1565], ["Si", 0.3333, 0.5, 0.1565], ["Si", 0.5, 0.8333, 0.1565], ["Si", 0.5, 0.3333, 0.1565], ["Si", 0.6667, 0.6667, 0.1565], ["Si", 0.8333, 0.0, 0.1565], ["Si", 0.6667, 0.1667, 0.1565], ["Si", 0.8333, 0.5, 0.1565], ["Si", 0.0, 0.8333, 0.1565], ["Si", 0.0, 0.3333, 0.1565], ["C", 1.0, 0.5, 0.1695], ["C", 0.1667, 0.8333, 0.1695], ["C", 0.0, 0.0, 0.1695], ["C", 0.1667, 0.3333, 0.1695], ["C", 0.3333, 0.6667, 0.1695], ["C", 0.3333, 0.1667, 0.1695], ["C", 0.5, 0.5, 0.1695], ["C", 0.6667, 0.8333, 0.1695], ["C", 0.5, 1.0, 0.1695], ["C", 0.6667, 0.3333, 0.1695], ["C", 0.8333, 0.6667, 0.1695], ["C", 0.8333, 0.1667, 0.1695], ["Si", 1.0, 0.5, 0.2087], ["Si", 0.1667, 0.8333, 0.2087], ["Si", 0.0, 0.0, 0.2087], ["Si", 0.1667, 0.3333, 0.2087], ["Si", 0.3333, 0.6667, 0.2087], ["Si", 0.3333, 0.1667, 0.2087], ["Si", 0.5, 0.5, 0.2087], ["Si", 0.6667, 0.8333, 0.2087], ["Si", 0.5, 1.0, 0.2087], ["Si", 0.6667, 0.3333, 0.2087], ["Si", 0.8333, 0.6667, 0.2087], ["Si", 0.8333, 0.1667, 0.2087], ["C", 0.1667, 0.6667, 0.2218], ["C", 0.3333, 0.0, 0.2218], ["C", 0.1667, 0.1667, 0.2218], ["C", 0.3333, 0.5, 0.2218], ["C", 0.5, 0.8333, 0.2218], ["C", 0.5, 0.3333, 0.2218], ["C", 0.6667, 0.6667, 0.2218], ["C", 0.8333, 0.0, 0.2218], ["C", 0.6667, 0.1667, 0.2218], ["C", 0.8333, 0.5, 0.2218], ["C", 0.0, 0.8333, 0.2218], ["C", 0.0, 0.3333, 0.2218], ["H", 0.1667, 0.6667, 0.2439], ["H", 0.3333, 0.0, 0.2439], ["H", 0.1667, 0.1667, 0.2439], ["H", 0.3333, 0.5, 0.2439], ["H", 0.5, 0.8333, 0.2439], ["H", 0.5, 0.3333, 0.2439], ["H", 0.6667, 0.6667, 0.2439], ["H", 0.8333, 0.0, 0.2439], ["H", 0.6667, 0.1667, 0.2439], ["H", 0.8333, 0.5, 0.2439], ["H", 0.0, 0.8333, 0.2439], ["H", 0.0, 0.3333, 0.2439], ["Ba", 0.597, 0.9733, 0.929], ["O", 0.5773, 0.4791, 0.9037], ["O", 0.051, 0.4038, 0.7343], ["O", 0.5864, 0.0796, 0.865], ["Nb", 0.5315, 0.6836, 0.6298], ["O", 0.5109, 0.0416, 0.9663], ["Ba", 0.8097, 0.7784, 0.9324], ["O", 0.27, 0.0249, 0.8688], ["O", 0.8406, 0.1734, 0.9667], ["Ba", 0.7255, 0.9509, 0.6806], ["O", 0.3156, 0.7813, 0.9165], ["O", 0.4876, 0.806, 0.6508], ["O", 0.5042, 0.5046, 0.6033], ["O", 0.1779, 0.2033, 0.6531], ["O", 0.1001, 0.4913, 0.9182], ["O", 0.4487, 0.4306, 0.7251], ["Nb", 0.3187, 0.7376, 0.8051], ["Ba", 0.0126, 0.5895, 0.7586], ["O", 0.7648, 0.6567, 0.7731], ["Ba", 0.0157, 0.8966, 0.6334], ["O", 0.278, 0.8095, 0.8399], ["O", 0.4858, 0.967, 0.8101], ["O", 0.5842, 0.7801, 0.719], ["O", 0.0589, 0.7131, 0.7129], ["Ba", 0.0395, 0.76, 0.8615], ["O", 0.4786, 0.3027, 0.6499], ["O", 0.7303, 0.2109, 0.6776], ["O", 0.148, 0.5561, 0.8055], ["Ba", 0.7323, 0.6488, 0.7168], ["Nb", 0.9796, 0.3033, 0.9381], ["Nb", 0.3299, 0.3185, 0.6309], ["O", 0.2849, 0.795, 0.7706], ["O", 0.5121, 0.4997, 0.966], ["O", 0.0199, 0.8719, 0.8107], ["O", 0.3655, 0.505, 0.648], ["O", 0.2102, 0.2447, 0.7853], ["Ba", 0.1166, 0.1921, 0.7278], ["Ba", 0.489, 0.0678, 0.6264], ["O", 0.7654, 0.1243, 0.6008], ["Ba", 0.7006, 0.9329, 0.8384], ["O", 0.3602, 0.6739, 0.6021], ["Ba", 0.7532, 0.4846, 0.6362], ["Ba", 0.9977, 0.269, 0.7916], ["O", 0.3305, 0.1761, 0.6023], ["O", 0.9957, 0.4921, 0.9653], ["O", 0.0242, 0.4203, 0.6779], ["Nb", 0.4186, 0.0293, 0.8448], ["O", 0.8056, 0.9616, 0.7874], ["Ba", 0.471, 0.4696, 0.7857], ["Ba", 0.8695, 0.3192, 0.8706], ["O", 0.9953, 0.9823, 0.9646], ["Ba", 0.9708, 0.2572, 0.6316], ["O", 0.8451, 0.6773, 0.6024], ["Ba", 0.6408, 0.3621, 0.9468], ["Ba", 0.193, 0.0381, 0.9309], ["Ba", 0.5091, 0.2535, 0.7], ["Nb", 0.6385, 0.5446, 0.8678], ["Ba", 0.1917, 0.6611, 0.6391], ["O", 0.3063, 0.6604, 0.9649], ["O", 0.3555, 0.191, 0.9655], ["O", 0.0113, 0.9175, 0.7517], ["O", 0.1982, 0.3423, 0.602], ["O", 0.6577, 0.8324, 0.9644], ["O", 0.7815, 0.5041, 0.8568], ["O", 0.9933, 0.0407, 0.6003], ["O", 0.2814, 0.0507, 0.7235], ["O", 0.1466, 0.3333, 0.9648], ["Ba", 0.2154, 0.2206, 0.8469], ["O", 0.7849, 0.4114, 0.7217], ["O", 0.4182, 0.1752, 0.8237], ["Nb", 0.8837, 0.3224, 0.7055], ["O", 0.9459, 0.1756, 0.8397], ["O", 0.6474, 0.3076, 0.6007], ["O", 0.0343, 0.2072, 0.9138], ["O", 0.8036, 0.2672, 0.9198], ["Nb", 0.1514, 0.6807, 0.9367], ["O", 0.1665, 0.8225, 0.9657], ["O", 0.9872, 0.929, 0.6916], ["O", 0.4792, 0.4762, 0.8445], ["O", 0.4724, 0.7054, 0.7994], ["O", 0.6747, 0.6941, 0.6541], ["O", 0.8198, 0.6285, 0.9671], ["O", 0.1931, 0.8477, 0.6036], ["O", 0.033, 0.7308, 0.9156], ["Ba", 0.2743, 0.039, 0.779], ["O", 0.2357, 0.9088, 0.6682], ["Nb", 0.1408, 0.8999, 0.7008], ["Nb", 0.8943, 0.8495, 0.7822], ["Ba", 0.5938, 0.935, 0.7566], ["O", 0.6562, 0.8154, 0.6017], ["O", 0.8416, 0.1369, 0.7216], ["Ba", 0.3413, 0.5677, 0.7018], ["Ba", 0.3589, 0.5108, 0.9306], ["O", 0.7389, 0.747, 0.8705], ["O", 0.994, 0.4905, 0.6048]]}, "definitions": "The barrier for holes is the channel's valence edge less the insulator's, and that for electrons is the insulator's conduction edge less the channel's. By our own rule, the glass's valence edge passes over one filled level for every 20 anions, which in oxides usually puts it 0.2 to 0.7 eV under the highest, and with nitrogen can put it further. Its conduction edge passes over up to as many empty levels that are spread over fewer than ten atoms.", "run_times": ["r²SCAN and HSE06 on the channel's crystal (8 atoms): 8 s on 16 vCPUs (Intel Xeon).", "melt, quench and vibrations of the glass with PET-MAD, 6 runs (98 atoms): 2,192 to 2,291 s each on 4 vCPUs (AMD EPYC).", "r²SCAN relaxation of the glass in the DFT code, 6 runs (98 atoms): 448 to 1,599 s each on 16 vCPUs (AMD EPYC, Intel Xeon).", "levels of the glass in the DFT code, once with HSE06 and twice with dielectric-dependent PBE0, 6 runs (98 atoms): 342 to 1,246 s each on 16 vCPUs (AMD EPYC, Intel Xeon).", "melt and quench of the insulator on the channel with PET-MAD, 10 runs (263 atoms): 698 to 8,855 s each on 16 vCPUs (AMD EPYC, Intel Xeon).", "r²SCAN relaxation of the stack in the DFT code, 10 runs (359 atoms): 239 to 1,002 s each on 16 vCPUs (AMD EPYC, Intel Xeon)."]}